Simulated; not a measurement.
{"formula": "SrAgPb2Cl8", "space_group": "P2/m", "property": "relaxed structure and formation energy", "method": {"name": "r²SCAN+rVV10", "program": "dft"}, "notes": ["The values with spin–orbit coupling rest on a further run, with no atom moved. All the others leave it out. In our tests on four compounds of Pb, formation energies lay 0.12 eV per atom below measured enthalpies on average without the coupling, and 0.03 below with it.", "The hull is built from a list of measured and predicted phases of these elements, in the same method. Most of those were relaxed by a learned potential and then loosely by DFT, which in a few left the potential's cell as it was.", "In our tests the cohesive energies of 22 transition metals missed by 0.4 eV per atom on average, and a compound carries its elements' errors in proportion.", "Without spin–orbit coupling, which lowers free atoms of Tl, Pb, Bi and Po, the cohesive energy is too high.", "The states at the Fermi level are averaged over about 0.1 eV.", "A label such as Cl1 counts that element's sites, in the structure's order.", "Our list of phases has no other structure of this formula, so none was compared."], "caution": "Some of these results are doubtful; see the notes after them.", "structure": {"cell": {"a": 6.39, "b": 8.421, "c": 6.6, "beta": 92.58}, "sites": [["Ag", "1a", 0, 0, 0], ["Sr", "1b", 0, 0.5, 0], ["Pb", "2l", 0.5, 0.2394, 0.5], ["Cl", "2m", 0.2539, 0, 0.6516], ["Cl", "2n", 0.2512, 0.5, 0.6533], ["Cl", "4o", 0.234, 0.2204, 0.1442]], "relaxed_in": "r²SCAN+rVV10", "before_relaxation": {"source": "a calculated one from the Alexandria database", "space_group": "P2/m", "cell": {"a": 6.628, "b": 8.547, "c": 6.795, "beta": 93.37}, "sites": [["Ag", "1a", 0, 0, 0], ["Sr", "1b", 0, 0.5, 0], ["Pb", "2l", 0.5, 0.2406, 0.5], ["Cl", "2m", 0.29, 0, 0.6737], ["Cl", "2n", 0.2832, 0.5, 0.6895], ["Cl", "4o", 0.2026, 0.2207, 0.1739]]}}, "values": {"formation_energy_eV_per_atom": -1.522, "energy_above_hull_meV_per_atom": 87, "cohesive_energy_eV_per_atom": 3.34, "band_gap_eV": 0.0, "states_at_fermi_level_per_eV_per_atom": 0.24, "unenhanced_sommerfeld_coefficient_mJ_per_K2_per_mol_of_atoms": 0.56, "density_g_per_cm3": 4.18, "volume_Å3_per_atom": 29.56, "magnetic_order": "none", "formation_energy_with_spin_orbit_eV_per_atom": -1.471, "band_gap_with_spin_orbit_eV": 0.0, "states_at_fermi_level_with_spin_orbit_per_eV_per_atom": 0.24, "dimensions_of_bonding": 3, "is_polar": false, "nearest_neighbours_Å": {"Ag–Cl": 2.54, "Pb–Cl": 2.77, "Sr–Cl": 2.85}, "neighbours": {"Ag": "6 Cl (4 at 2.54 and 2 at 2.87 Å) [AgCl₆ octahedron, uneven bonds, angles 86 to 94°]", "Sr": "6 Cl (2 at 2.85 and 4 at 2.93 Å) [SrCl₆ octahedron, angles 73 to 107°]", "Pb": "6 Cl (2 at 2.77, 2 at 2.84 and 2 at 2.92 Å) [PbCl₆ octahedron, angles 82 to 95°]", "Cl1": "2 Pb at 2.77 Å and 1 Ag at 2.87 Å", "Cl2": "1 Sr at 2.85 Å and 2 Pb at 2.92 Å", "Cl3": "1 Ag at 2.54 Å, 1 Pb at 2.84 Å and 1 Sr at 2.93 Å"}, "lowest_mixture_of_other_formulas": [{"formula": "PbCl2", "space_group": "Pnma", "share_of_atoms": 0.5, "formation_energy_eV_per_atom": -1.464, "structure_is_from": "the Materials Project"}, {"formula": "SrCl2", "space_group": "Pnma", "share_of_atoms": 0.25, "formation_energy_eV_per_atom": -2.932, "structure_is_by_analogy": true}, {"formula": "Ag3Cl5", "space_group": "C2/m", "share_of_atoms": 0.222, "formation_energy_eV_per_atom": -0.621, "structure_is_by_analogy": true}, {"formula": "Cl2", "space_group": "Cmce", "share_of_atoms": 0.028, "formation_energy_eV_per_atom": -0.207, "structure_is_from": "the Materials Project"}], "energy_above_that_mixture_meV_per_atom": 87}, "notes_on_the_results": {"notes": ["DFT reaches this structure both by itself and after a learned potential has taken the relaxation's first steps. No distortion of lower symmetry was looked for, except any that an order of spins or orbitals brings, so the crystal may be unstable against one.", "Through its 6 Cl, Ag shares edges with 2 Sr, and corners with 8 Pb. Through its 6 Cl, Sr shares edges with 2 Ag, and corners with 8 Pb. Through its 6 Cl, Pb shares edges with 2 Pb, and corners with 4 Ag and 4 Sr.", "The formation energy is relative to fcc Ag, fcc Sr (ferromagnetic in r²SCAN+rVV10, unlike the real metal; the moments lower that metal by about 8 meV per Sr atom), fcc Pb and Cl₂ molecules.", "The SrCl₂ in the mixture lies 9 meV per atom below a measured form, which is in space group Fm-3m (COD 1541509).", "No lower state came from starting with parallel spins.", "Its Fermi level lies about 0.3 eV below a gap of about 3.5 eV, with 1 hole between them for every 12 atoms.", "In our runs, under 1% of the halogen-rich crystals that began from a measured structure were metals without moments. So the real crystal may distort, split its valences or take moments, and have a gap, though HSE06 seldom opened one in such a metal's own structure."], "on_the_method": {"known_error": "On compounds with a large volume per atom in our tests, it missed measured formation enthalpies by 0.06 eV per atom and volumes by 1.7% on average. Its competing phases and elements may have used any of our builds. Put on one zero, their energies agreed within 0.13 meV per atom in nine of ten, but about one magnetic run in fifty ended in another state."}}, "run_times": {"relaxation_and_ground_state": ["The learned potential PET-MAD, first guess at the structure, which DFT may not use (12 atoms): 10 s on 4 vCPUs (Intel Xeon).", "r²SCAN+rVV10 single point, 3 runs (12 atoms): from 11 s (60 k-points, light settings) to 20 s (36 k-points, spin-polarised) on 4 vCPUs, summing to 46 s.", "r²SCAN+rVV10 single point, 3 runs (12 atoms): from 7 s (60 k-points, spin-polarised, light settings) to 12 s (240 k-points) on 16 vCPUs (Intel Xeon), summing to 29 s.", "r²SCAN+rVV10 relaxation, 2 runs (12 atoms, 8 steps): 15 s (36 k-points) and 23 s (96 k-points) on 16 vCPUs (Intel Xeon).", "r²SCAN+rVV10 single point with band energies (12 atoms, 144 k-points, bands at 220 k-points): 12 s on 16 vCPUs (Intel Xeon).", "r²SCAN+rVV10 single point with density of states (12 atoms, 60 k-points, 480-point k-mesh for the density of states): 10 s on 16 vCPUs (Intel Xeon).", "r²SCAN+rVV10+SOC single point with density of states (12 atoms, 60 k-points, 480-point k-mesh for the density of states): 52 s on 16 vCPUs (Intel Xeon).", "Together these used 41 vCPU-minutes."]}}